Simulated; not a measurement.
{"formula": "LiAg2NbSe4", "space_group": "P-42m", "property": "relaxed structure and formation energy", "method": {"name": "r²SCAN+rVV10", "program": "dft"}, "notes": ["A learned potential took the relaxation's first steps, and DFT finished it. No distortion of lower symmetry was looked for, except any that an order of spins or orbitals brings, so the crystal may be unstable against one.", "The hull is built from a list of measured and predicted phases of these elements, in the same method. Most of those were relaxed by a learned potential and then loosely by DFT, which in a few left the potential's cell as it was.", "In our tests the cohesive energies of 22 transition metals missed by 0.4 eV per atom on average, and a compound carries its elements' errors in proportion.", "The formation energy is relative to bcc Li, fcc Ag, bcc Nb and trigonal Se.", "Our list of phases has no other structure of this formula, so none was compared.", "r²SCAN+rVV10 puts Cu's and Ag's filled d levels too high, so such a compound's gap is typically 0.6 to 1.1 eV too narrow, and can close."], "structure": {"cell": {"a": 6.055, "c": 6.255}, "sites": [["Li", "1a", 0, 0, 0], ["Ag", "2f", 0.5, 0, 0.5], ["Nb", "1c", 0, 0, 0.5], ["Se", "4n", 0.2272, 0.2272, 0.2608]], "relaxed_in": "r²SCAN+rVV10", "before_relaxation": {"source": "a calculated one, made by putting other elements into a structure from the Materials Project or the Crystallography Open Database and relaxing it with the learned potential PET-OMat", "space_group": "P-42m", "cell": {"a": 6.153, "c": 6.446}, "sites": [["Li", "1a", 0, 0, 0], ["Ag", "2f", 0.5, 0, 0.5], ["Nb", "1c", 0, 0, 0.5], ["Se", "4n", 0.2246, 0.2246, 0.266]]}}, "values": {"formation_energy_eV_per_atom": -0.67, "energy_above_hull_meV_per_atom": 35, "cohesive_energy_eV_per_atom": 3.86, "band_gap_eV": 1.33, "gap_is_direct": false, "least_direct_gap_eV": 1.49, "density_g_per_cm3": 4.57, "volume_Å3_per_atom": 28.67, "magnetic_order": "none", "dimensions_of_bonding": 3, "is_polar": false, "nearest_neighbours_Å": {"Nb–Se": 2.45, "Li–Se": 2.54, "Ag–Se": 2.62}, "neighbours": {"Li": "4 Se at 2.54 Å and 2 Nb at 3.13 Å [LiSe₄ tetrahedron, angles 100 to 114°]", "Ag": "4 Se at 2.62 Å and 2 Nb at 3.03 Å [AgSe₄ tetrahedron, angles 102 to 117°]", "Nb": "4 Se at 2.45 Å, 4 Ag at 3.03 Å and 2 Li at 3.13 Å [NbSe₄ tetrahedron, angles 105 to 112°]", "Se": "1 Nb at 2.45 Å, 1 Li at 2.54 Å and 2 Ag at 2.62 Å"}, "lowest_mixture_of_other_formulas": [{"formula": "Ag2Se", "space_group": "P2_12_12_1", "share_of_atoms": 0.375, "formation_energy_eV_per_atom": -0.125, "structure_is_from": "the Materials Project"}, {"formula": "NbSe3", "space_group": "P2_1/m", "share_of_atoms": 0.311, "formation_energy_eV_per_atom": -0.801, "structure_is_from": "the Materials Project"}, {"formula": "Li9Nb14Se28", "space_group": "P-1", "share_of_atoms": 0.172, "formation_energy_eV_per_atom": -1.204, "structure_is_by_analogy": true}, {"formula": "Li2Se", "space_group": "Fm-3m", "share_of_atoms": 0.142, "formation_energy_eV_per_atom": -1.42, "structure_is_from": "the Materials Project"}], "energy_above_that_mixture_meV_per_atom": 35}, "notes_on_the_results": {"notes": ["Through its 4 Se, Li shares edges with 2 Nb, and corners with 8 Ag. Through its 4 Se, Ag shares edges with 2 Nb, and corners with 4 Li and 4 Ag (Ag–Se–Ag 110°). Through its 4 Se, Nb shares edges with 2 Li and 4 Ag.", "The relaxed crystal is itself among the listed phases, one from our own calculations.", "No moments survive from a start with parallel spins.", "The band gap is indirect, from M to X. The least direct gap lies at M."], "on_the_method": {"known_error": "On compounds with a large volume per atom in our tests, it missed measured formation enthalpies by 0.06 eV per atom and volumes by 1.7% on average. Its competing phases and elements may have used any of our builds. Put on one zero, their energies agreed within 0.13 meV per atom in nine of ten, but about one magnetic run in fifty ended in another state."}}, "run_times": {"relaxation_and_ground_state": ["r²SCAN+rVV10 single point, 2 runs (8 atoms): 15 s (36 k-points, spin-polarised) and 26 s (180 k-points) on 4 vCPUs (Intel Xeon).", "r²SCAN+rVV10 relaxation (8 atoms, 36 k-points, 6 steps): 18 s on 4 vCPUs (Intel Xeon).", "r²SCAN+rVV10 single point with band energies, 3 runs (8 atoms, 36 k-points): from 8 s (bands at 7 k-points) to 21 s (bands at 55 k-points) on 4 vCPUs (Intel Xeon), summing to 42 s.", "Together these used 6.7 vCPU-minutes."]}}